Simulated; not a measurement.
{"formula": "Ga(NO2)(NO3)4", "space_group": "I-4", "property": "orbital make-up of the electronic states", "method": {"name": "r²SCAN+rVV10, with Löwdin's projections of the states", "program": "our DFT code", "known_error": "In our tests on 61 crystals, our DFT code and VASP agreed within 0.05 eV on a centre and 1 point on a share nine times in ten, but another choice of orbitals often changes a share by 10 to 60% of itself, and typically moves a centre by 0.1 eV, or by 0.3 for an early metal's d and 0.7 for a metal's p."}, "notes": ["Our DFT code projects the states on free atoms' orbitals, made orthogonal by Löwdin's method, and our own script averages over energy, so counts and shares are approximate.", "A shell's centre is the mean energy of the middle 80% of its filled states, over all its element's atoms, and its marks are the means around their 10% and 90% points. Its count includes its share of the bonds, so a formally empty shell has one too.", "Energies are from the valence-band top, and states are counted down to −12 eV, or −17 for Ga 4s. A shell may have gaps between its marks, so its centre is a mean and needn't be a level. Weight in a distant band can pull a mark far out, and the centre too.", "The shares of the highest filled and the lowest empty state are means over any states that are degenerate with them. Those within 0.3 eV can differ, since a flatter band nearby can outweigh that state.", "The rest of the states lies in shells that aren't named, such as most elements' outer s, or in no orbital, as between the atoms.", "The remaining notes are on the crystal's structure and ground state.", "A real form can lie above another if it is made at high pressure or temperature. DFT can also misrank two forms, as r²SCAN puts rutile above anatase, and hcp Co above bcc.", "In a crystal of molecules, the gap in r²SCAN+rVV10 was typically 35 to 45% narrower than by G₀W₀ in our tests."], "caution": "Some of these results are doubtful; see the notes after them.", "structure": {"cell": {"a": 9.144, "c": 5.749}, "sites": [["Ga", "2a", 0, 0, 0], ["N", "2c", 0, 0.5, 0.25], ["N", "8g", 0.1613, 0.1591, 0.2965], ["O", "4f", 0, 0.5, 0.0558], ["O", "8g", 0.0357, 0.1682, 0.1781], ["O", "8g", 0.0398, 0.7776, 0.6978], ["O", "8g", 0.2025, 0.271, 0.387]], "relaxed_in": "r²SCAN+rVV10", "starting_structure": "a measured one from the Crystallography Open Database"}, "values": {"filled_shells": {"Ga 4s": {"electrons_per_atom": 0.6, "centre_eV": -7.62, "lower_mark_eV": -10.7, "upper_mark_eV": -4.2}, "Ga 4p": {"electrons_per_atom": 0.9, "centre_eV": -6.35, "lower_mark_eV": -9.9, "upper_mark_eV": -2.2}, "N 2p": {"electrons_per_atom": 1.9, "centre_eV": -8.29, "lower_mark_eV": -11.4, "upper_mark_eV": -6.7}, "O 2p": {"electrons_per_atom": 4.3, "centre_eV": -3.47, "lower_mark_eV": -9.0, "upper_mark_eV": -0.4}}, "shares_within_0.3_eV_of_the_valence_band_top_percent": {"O 2p": 98, "the rest": 1}, "shares_within_0.3_eV_of_the_conduction_band_bottom_percent": {"O 2p": 55, "N 2p": 44, "the rest": 1}, "shares_of_the_highest_filled_state_percent": {"O 2p": 99, "the rest": 1}, "shares_of_the_lowest_empty_state_percent": {"O 2p": 55, "N 2p": 44, "the rest": 1}}, "ground_state": {"method": "r²SCAN+rVV10", "program": "our DFT code", "energy_above_hull_meV_per_atom": 6, "magnetic_order": "none"}, "notes_on_the_results": {"notes": ["What a shell has below the lowest energy that is counted, as in the 2s bands of N, O and F, is left out, so its count can be short. That limit may run through a band here, so the marks and centres of N 2p may depend on it.", "The remaining notes are on the crystal's structure and ground state.", "Its volume ends 9% smaller than in the measured structure from which it began. The calculation leaves out thermal and zero-point expansion.", "The crystal lies 6 meV per atom above another structure of this formula, a measured one (COD 4321398) in space group C2."]}, "run_times": {"this_property": ["Our DFT code, r²SCAN+rVV10 single point with density of states (20 atoms, 5×5×5 k-mesh, 12×12×12 k-mesh for the density of states): 34 s on 16 vCPUs (AMD EPYC)."]}}